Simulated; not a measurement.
{"formula": "HoErAg2Se4", "space_group": "Cmm2", "property": "band gap", "method": {"name": "HSE06, without phonons or spin–orbit coupling", "program": "our DFT code", "known_error": "In our tests on 80 compounds of Cu or Ag, HSE06 missed the measured gap by 0.35 eV on average, and was usually too narrow."}, "notes": ["Real 4f levels can lie within the gap, and absorb light below it.", "The remaining notes are on the crystal's structure and ground state.", "Ho and Er are calculated as trivalent, with their 4f electrons held in the core, so those moments and levels are left out. Their PAW files are pslibrary's, regenerated with an added f projector that was set by agreement with VASP."], "structure": {"cell": {"a": 9.526, "b": 9.523, "c": 4.241}, "sites": [["Ag", "4c", 0.25, 0.25, 0], ["Ho", "2a", 0, 0, 0.2116], ["Er", "2b", 0, 0.5, 0.7864], ["Se", "4d", 0.2023, 0, 0.7195], ["Se", "4e", 0, 0.2991, 0.2783]], "relaxed_in": "r²SCAN", "starting_structure": "a calculated one from the Open Quantum Materials Database"}, "values": {"band_gap_eV": 1.84, "gap_type": "direct", "valence_top_at": "Γ", "conduction_bottom_at": "Γ", "least_direct_gap_eV": 1.84}, "ground_state": {"method": "r²SCAN", "program": "our DFT code", "energy_above_hull_meV_per_atom": 0, "band_gap_eV": 1.38, "magnetic_order_without_4f_moments": "none"}, "run_times": {"this_property": ["Our DFT code, HSE06 single point with band energies (8 atoms, 105 k-points, bands at 4 k-points): 3.4 min on 16 vCPUs (Intel Xeon)."]}}